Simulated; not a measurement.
{"formula": "YOF", "space_group": "R-3m", "property": "a dopant's or impurity's charge states, levels and formation energy", "of": {"defect": "Sn on Y's site"}, "series": ["Guests on Y's site in YOF (R-3m)", "Sn on Y's site in different crystals"], "results": {"r²SCAN": {"method": {"name": "r²SCAN supercell at one k-point, searched from several starting structures in PBEsol, corrected for its size, and set against HSE06's band edges, with the energies of the states that are stable or nearly so from a larger supercell of 132 atoms", "program": "VASP 6.6.1 for the supercells and the alignment of the band edges, and our DFT code for the host's permittivities, gap in HSE06 and competing phases, with our own scripts for the search, the relaxations and the size correction", "known_error": "As it's run here, 16 levels of single donors were 0.12 eV from measured ones on average, or 39% of their mean depth. It gave no value for 4 more, which may be the harder ones. The tests of the method as it's run here weren't blind: the calculation, and our rules for which values count, were refined after results on those cases had been seen, though nothing was fitted to them. With earlier builds and no larger supercell, a blind test missed our pass mark on 20 donors, whose depths were 0.15 eV from measured ones on average (75% of the mean depth). Formation energies were checked only for 8 interstitial 3d metals in Si, and were 0.43 eV (16%) from measured ones on average, and mostly too low.", "formation_energies": "They are VASP's, all lowered by 0.10 eV, which is our DFT code's difference from it on single points at a charge of +1, each with its own elements. That is because VASP's PAW files here are lighter."}, "values": {"host_band_gap_in_HSE06_eV": 6.64, "stable_charges": [1, -1], "further_charges_may_be_stable": true, "transition_levels": [{"charges": "+1/-1", "above_valence_band_eV": 3.66, "below_conduction_band_eV": 2.98}], "formation_energy_with_fermi_level_at_valence_band_top_eV": {"+1": 3.59, "0": 7.34, "-1": 10.9}, "formation_energy_with_fermi_level_in_mid_gap_eV": 6.91, "growth_for_these_energies": {"chemical_potentials_from_elements_at_0_K_eV": {"Sn": 0.0, "Y": 0.0}}, "capture_of_a_carrier": {"charge_before": -1, "captures": "hole", "zero_phonon_line_eV": 3.56, "relaxation_energy_eV": 1.4, "mean_phonon_energy_meV": 51, "huang_rhys_factor": 27.4, "classical_barrier_to_nonradiative_capture_eV": 0.83, "emission_peak_if_radiative_eV": 2.16, "emission_width_at_300_K_eV": 0.73}}, "bader_charges": {"method": "Bader's partition of r²SCAN's density in our DFT code, on VASP's structures and spins, in units of e. They are usually much smaller than formal charges.", "by_the_cell's_charge": {"+1": {"guest": 2.55, "atom_that_it_replaces": 2.29, "nearest_neighbours": [{"element": "O", "count": 4, "mean_charge": -1.38, "in_the_perfect_crystal": -1.44}, {"element": "F", "count": 1, "mean_charge": -0.81, "in_the_perfect_crystal": -0.85}]}, "−1": {"guest": 1.5, "atom_that_it_replaces": 2.29, "nearest_neighbours": [{"element": "O", "count": 4, "mean_charge": -1.43, "in_the_perfect_crystal": -1.44}, {"element": "F", "count": 4, "mean_charge": -0.85, "in_the_perfect_crystal": -0.85}]}}}, "second_code": {"method": "Our DFT code repeated the stable states in r²SCAN as single points on VASP's structures and spins, with its own PAW files and its own energies of the elements. It then searched each for a lower electronic state, with the spin free and the atoms held. The structures, the band edges, any change in a larger supercell and any hydrogen-like estimate are taken from the first calculation, so those aren't checked.", "levels_above_valence_band": {"(+1/−1)": {"VASP_eV": 3.66, "dft_eV": 3.69, "difference_as_percent_of_the_gap": 0.5}}, "formation_energy_from_the_elements_in_mid_gap": {"VASP_eV": 7.01, "dft_eV": 6.91, "difference_as_percent": -1.4}, "search_by_charge": {"+1": "It found no state more than 0.05 eV lower.", "−1": "It found no state more than 0.05 eV lower."}}, "g0w0": {"method": "Our DFT code ran G₀W₀ from r²SCAN, without spin–orbit coupling, on the host's own cell, with a k-mesh of 8×8×4, and on the defect's closed shells, with the supercell's 66 sites and one k-point. A closed shell's quasiparticle gives the level with the atoms held, and our own code corrects that for the cell's size, taking its charge as a point. VASP's energy of the relaxation that follows is added where an electron leaves, and subtracted where one arrives. A level that takes several electrons at once is the mean of its steps. These levels weren't converged in the cell's size or checked against measurements, and a d or f level can depend strongly on the functional from which G₀W₀ starts.", "host's_gap_eV": 7.62, "levels": {"(+1/−1)": {"r²SCAN's_level_as_percent_of_HSE06's_gap": 55, "G₀W₀'s_level_above_its_valence_band_eV": 4.02, "as_percent_of_its_gap": 53, "steps": [{"from_charge": 1, "to_charge": 0, "G₀W₀'s_level_with_the_atoms_held_eV": 6.12, "r²SCAN's_relaxation_energy_eV": 1.84, "change_in_a_larger_supercell_eV": -0.05}, {"from_charge": -1, "to_charge": 0, "G₀W₀'s_level_with_the_atoms_held_eV": 2.43, "r²SCAN's_relaxation_energy_eV": 1.4, "change_in_a_larger_supercell_eV": -0.02}]}}}}, "HSE06": {"method": {"name": "HSE06 supercell at one k-point, with the atoms relaxed from where r²SCAN left them after a search in PBEsol, and corrected for its size, with r²SCAN's changes of energy in a larger supercell of 132 atoms", "program": "Our DFT code, after the semilocal runs in VASP 6.6.1, with our own scripts for the search, the relaxations and the size correction", "known_error": "As it's run here, 19 levels of single donors were 0.10 eV from measured ones on average, or 32% of their mean depth. It gave no value for 1 more, which may be the harder ones. The tests of the method as it's run here weren't blind: the calculation, and our rules for which values count, were refined after results on those cases had been seen, though nothing was fitted to them. With an earlier build of VASP, no larger supercell and the atoms held, a blind test missed our pass mark on 20 donors, whose depths were 0.13 eV from measured ones on average (59% of the mean depth)."}, "values": {"host_band_gap_eV": 6.64, "stable_charges": [1, -1], "transition_levels": [{"charges": "+1/-1", "above_valence_band_eV": 3.67, "below_conduction_band_eV": 2.97}]}}, "DD-RSH-CAM": {"method": {"name": "DD-RSH-CAM supercell at one k-point, with the atoms relaxed from where r²SCAN left them after a search in PBEsol, and corrected for its size, with r²SCAN's changes of energy in a larger supercell of 132 atoms", "program": "Our DFT code, after the semilocal runs in VASP 6.6.1, with our own scripts for the search, the relaxations and the size correction", "known_error": "As it's run here, 20 levels of single donors were 0.15 eV from measured ones on average, or 50% of their mean depth, and mostly too deep. The tests of the method as it's run here weren't blind: the calculation, and our rules for which values count, were refined after results on those cases had been seen, though nothing was fitted to them. With an earlier build of VASP, no larger supercell and the atoms held, a blind test missed our pass mark on 17 donors, whose depths were 0.19 eV from measured ones on average (79% of the mean depth)."}, "values": {"host_band_gap_eV": 8.52, "stable_charges": [1, -1], "transition_levels": [{"charges": "+1/-1", "above_valence_band_eV": 4.98, "below_conduction_band_eV": 3.54}]}}}, "formation_energy_from_the_elements_in_mid_gap": {"about": "The guest comes from its element at 0 K, and any atom that it replaces returns to its own, so no compound limits their chemical potentials. The Fermi level is in the middle of HSE06's gap, and each method has its own lowest charge there. The elements have r²SCAN's structures and magnetic orders in each method, but for weak moments and moves worth under 0.05 eV, and any change that r²SCAN found in a larger supercell is added in each. Unless it's noted otherwise, the r²SCAN and rev-vdW-DF2 values are VASP's, shifted by our DFT code's difference from it on single points in r²SCAN. The HSE06 value comes from the same code and supercells as its levels, with no dispersion forces. The rev-vdW-DF2 value comes from single points in VASP on r²SCAN's structures and spins, at each charge within 0.5 eV of the lowest in r²SCAN. HSE06's and rev-vdW-DF2's formation energies haven't been checked against measurements. HSE06's value rests on elemental Y, and a hybrid is poorly suited to a metal with partly filled d bands.", "r²SCAN": {"program": "VASP, shifted towards our DFT code", "charge": 1, "energy_eV": 6.91}, "HSE06": {"program": "our DFT code", "charge": 1, "energy_eV": 6.93, "by_charge_with_fermi_level_at_valence_band_top_eV": {"+1": 3.61, "−1": 10.95}}, "rev-vdW-DF2": {"program": "VASP, shifted towards our DFT code", "charge": 1, "energy_eV": 6.86}, "agreement": {"on_the_sign": "they agree", "spread_eV": 0.07, "spread_as_percent_of_the_mean_size": 1}}, "explaining_quantities": {"about": "These are for the first supercell, and the charges that came out stable, except those whose energy is only an estimate. Each functional relaxes from the last one's structure, and stops once it's predicted to gain under 8 meV more (16 in r²SCAN, after its first step), so distances may be a few hundredths of an Å off its own minimum, or still the last one's. One k-point can split bonds that should be equal, by as much as 6% for a soft centre in a narrow gap, and so a splitting of that size doesn't show a real distortion. A guest's move off its site may be false too. Orbitals are Kohn–Sham ones at the supercell's one k-point, which misses the band edges, and count from that functional's own valence-band top with no correction for the cell's charge, so they aren't transition levels. The nearest atoms needn't all be bonded.", "host_band_edges_on_r²SCAN's_structure_with_the_mean_potentials_aligned": {"r²SCAN": {"valence_band_top_eV": 0.0, "conduction_band_bottom_eV": 5.5}, "HSE06": {"valence_band_top_eV": -0.74, "conduction_band_bottom_eV": 5.89}}, "host_static_permittivity_in_r²SCAN_principal_values": [11.8, 12.6, 12.6], "r²SCAN": {"moments_and_shares": "within VASP's atomic spheres", "nearest_atoms_of_the_replaced_atom_Å": {"O": [2.26, 2.26, 2.26, 2.27], "F": [2.42, 2.43, 2.43, 2.43]}, "by_charge": {"+1": {"nearest_atoms_Å": {"O": [2.0, 2.01, 2.01, 2.15], "F": [2.15, 2.72, 2.73, 2.75]}, "guest_off_its_site_Å": 0.15, "largest_move_of_a_host_atom_Å": 0.42, "the_cell's_moment_μB": 0, "highest_filled_orbital": {"eV": -0.08, "percent_on_the_guest": 0}, "lowest_empty_orbital": {"eV": 4.33, "percent_on_the_guest": 41}}, "-1": {"no_atom_moved_in_this_functional": true, "nearest_atoms_Å": {"O": [2.25, 2.36, 2.36, 2.37], "F": [2.67, 2.68, 2.68, 2.73]}, "guest_off_its_site_Å": 0.07, "largest_move_of_a_host_atom_Å": 0.24, "the_cell's_moment_μB": 0, "highest_filled_orbital": {"eV": 2.06, "percent_on_the_guest": 44}, "lowest_empty_orbital": {"eV": 5.66, "percent_on_the_guest": 1}}}}, "HSE06": {"moments_and_shares": "Hirshfeld's and Voronoi's, in our DFT code", "nearest_atoms_of_the_replaced_atom_Å": {"O": [2.26, 2.26, 2.26, 2.26], "F": [2.43, 2.43, 2.43, 2.43]}, "by_charge": {"+1": {"nearest_atoms_Å": {"O": [2.0, 2.0, 2.0, 2.13], "F": [2.15, 2.73, 2.74, 2.75]}, "guest_off_its_site_Å": 0.15, "largest_move_of_a_host_atom_Å": 0.44, "the_cell's_moment_μB": 0, "highest_filled_orbital": {"eV": -0.07, "percent_on_the_guest": 0}, "lowest_empty_orbital": {"eV": 5.58}}, "-1": {"nearest_atoms_Å": {"O": [2.21, 2.35, 2.36, 2.36], "F": [2.69, 2.7, 2.71, 2.78]}, "guest_off_its_site_Å": 0.1, "largest_move_of_a_host_atom_Å": 0.25, "the_cell's_moment_μB": 0, "highest_filled_orbital": {"eV": 2.35, "percent_on_the_guest": 39}, "lowest_empty_orbital": {"eV": 6.78, "percent_on_the_guest": 1}}}}, "DD-RSH-CAM": {"moments_and_shares": "Hirshfeld's and Voronoi's, in our DFT code", "nearest_atoms_of_the_replaced_atom_Å": {"O": [2.26, 2.26, 2.26, 2.26], "F": [2.43, 2.43, 2.43, 2.43]}, "by_charge": {"+1": {"nearest_atoms_Å": {"O": [1.98, 1.98, 1.98, 2.12], "F": [2.09, 2.8, 2.8, 2.83]}, "guest_off_its_site_Å": 0.19, "largest_move_of_a_host_atom_Å": 0.53, "the_cell's_moment_μB": 0, "highest_filled_orbital": {"eV": -0.09, "percent_on_the_guest": 0}, "lowest_empty_orbital": {"eV": 7.79, "percent_on_the_guest": 28}}, "-1": {"nearest_atoms_Å": {"O": [2.13, 2.34, 2.35, 2.35], "F": [2.76, 2.77, 2.78, 2.91]}, "guest_off_its_site_Å": 0.14, "largest_move_of_a_host_atom_Å": 0.33, "the_cell's_moment_μB": 0, "highest_filled_orbital": {"eV": 2.89, "percent_on_the_guest": 43}, "lowest_empty_orbital": {"eV": 8.69, "percent_on_the_guest": 2}}}}}, "structure": {"host": {"relaxed_in": "r²SCAN", "relaxed_by": "our DFT code", "cell": {"a": 3.796, "c": 18.899}, "sites": [["Y", "6c", 0, 0, 0.2415], ["O", "6c", 0, 0, 0.1213], ["F", "6c", 0, 0, 0.3695]], "starting_structure": "a measured one from the Crystallography Open Database"}, "defect_in_r²SCAN": {"supercell_vectors_Å": [[7.592, -6.575, 0.0], [-7.592, -2.192, 6.3], [-1.898, -7.671, -6.3]], "the_16_nearest_atoms_from_the_guest_by_charge_Å": {"+1": [["O", -1.72, 0.99, -0.28], ["O", 1.73, 0.98, -0.29], ["O", 0.01, -1.98, -0.3], ["O", -0.01, 0.01, -2.15], ["F", 0.01, 0.01, 2.15], ["F", -2.07, -1.22, 1.27], ["F", 0.01, 2.42, 1.26], ["F", 2.1, -1.22, 1.29], ["Y", 0.01, -2.19, -2.72], ["Y", 1.9, 1.1, -2.72], ["Y", -1.91, 1.1, -2.73], ["Y", -1.86, 3.31, 0.17], ["Y", -3.8, -0.03, 0.18], ["Y", 1.88, 3.3, 0.17], ["Y", 3.81, -0.03, 0.18], ["Y", -1.93, -3.29, 0.18]], "-1": [["O", 0.0, 0.0, -2.25], ["O", -1.99, 1.15, -0.52], ["O", 0.0, -2.3, -0.53], ["O", 2.0, 1.16, -0.52], ["F", 2.07, -1.19, 1.2], ["F", -2.08, -1.19, 1.2], ["F", 0.0, 2.4, 1.21], ["F", -0.01, 0.02, 2.73], ["Y", -1.91, 1.11, -2.76], ["Y", 0.0, -2.21, -2.76], ["Y", 1.92, 1.12, -2.76], ["Y", 1.92, -3.28, 0.08], ["Y", -3.8, 0.0, 0.07], ["Y", -1.91, -3.28, 0.07], ["Y", 1.88, 3.3, 0.08], ["Y", 3.8, 0.0, 0.07]]}}}, "notes": {"on all the methods": ["Charges from +1 to −1 were calculated, in a supercell of 66 atoms whose images lie 10.0 Å apart. There, at one mean-value k-point, away from Γ, VASP relaxed 29 defect structures with PBEsol, and then, with r²SCAN, the best at each charge that the defect held. A relaxation stops, often at its first step in the second functional, once it is predicted to gain under 4 meV more in the first or 8 meV in the second (16 after its first step), and that gain is counted. One that runs out of steps may have up to 50 meV left. The size correction (after Kumagai and Oba) uses a static permittivity of 11.8 to 12.6 by axis. Of the structures in PBEsol, 12 began from random distortions, at charges of +1, 0 and −1. Where PBEsol left other forms near the best there, the lowest few were relaxed in r²SCAN too. Last, three in PBEsol began from the best structure of a nearby charge. That stage found no clearly lower state that is counted.", "Only the nearest neighbours are listed, so longer bonds may be left out.", "Every value leaves out spin–orbit coupling, which in r²SCAN hardly changes the host's gap.", "The host was relaxed with its symmetry kept. On a coarser k-mesh that both codes took, VASP's gap with the supercell's PAW files differs from our DFT code's in HSE06 by −0.002 eV (+0.0%), and in DD-RSH-CAM by +0.013 eV (+0.2%).", "DD-RSH-CAM's share of exact exchange comes from the electronic permittivity in r²SCAN, and wasn't made self-consistent. Fitted to the screening in the random-phase approximation on r²SCAN's bands, its inverse range is 1.47 Å⁻¹.", "The search can still miss a lower structure. In 91 settled defects of a random sample, twelve further random starting structures at each charge that they held lowered the least energy at some Fermi level by over 0.1 eV in 11, in r²SCAN's first supercell. The median of those falls was 0.4 eV (17% of the gap), and the largest 1.9 eV. Counting unstable charges too, 27 of 424 states fell by over 0.1 eV. This record's values include no such further random structures.", "To scale any error here, 0.1 eV is 1.5% of this crystal's gap in HSE06. The tests and other runs of ours that the methods' notes cite mostly used earlier builds of the programs."], "on r²SCAN": ["Aligned by the mean electrostatic potential, HSE06's valence-band top lies 0.74 eV below r²SCAN's, and its conduction-band bottom 0.39 eV above r²SCAN's, whose gap is 5.50 eV with the supercell's settings. Unless it is said below, a deep level stays put while those edges move, so its depth changes by that edge's shift.", "With r²SCAN, VASP also relaxed the states that are stable or nearly so in a larger supercell, of 132 atoms whose images lie 12.8 Å apart, and corrected them likewise. That changed their energies by +0.06 eV at +1, +0.01 eV at 0 and −0.01 eV at −1. The results include those changes, while the structures and the relaxation that follows a capture are the first cell's. Any other charge takes the change of the nearest one that was repeated. Counting from the valence-band top, the first cell alone gave (+1/−1) at 3.69 eV.", "The level (+1/−1) takes more than one electron at once, but there the charge 0 lies 0.09 eV higher, so near that a negative U isn't shown.", "At a charge of +1, it has 4 O at 2.00 to 2.15 Å and 1 F at 2.15 Å, where Y had 4 O at 2.26 Å and 4 F at 2.43 Å (of which 3 F are now 2.73 Å away). At a charge of −1, it has 4 O at 2.25 to 2.37 Å and 4 F at 2.67 to 2.73 Å, where Y had 4 O at 2.26 Å and 4 F at 2.43 Å.", "At a charge of −1 the defect can capture a hole from the valence-band top, which frees 3.56 eV. The atoms then move, by 2.2 amu^½ Å in mass-weighted distance, and give 1.40 eV to phonons, so the emission peaks at 2.16 eV. Of that relaxation, 0.45 eV is the correction for the cell's size, mostly for the ions' polarisation beyond it. The motion and its forces are only those within the cell. By the forces that set off that motion, the phonons' mean energy is 51 meV, and so the Huang–Rhys factor is 27. That makes the band 0.63 eV wide at half its height in the cold, and 0.73 eV at 300 K. The two states' parabolas cross 0.83 eV up, which is the classical barrier to capture without light. Any error in HSE06's gap passes into these energies. This capture is at the level (0/−1), 3.56 eV above the valence-band top and 3.08 eV below the conduction-band bottom. That isn't among the levels above, since the state at a charge of 0 misses being stable by 0.09 eV where it comes nearest. In that state, with one unpaired electron and 47% of the atoms' spin on one Sn, it has 4 O at 2.15 Å, where Y had 4 O at 2.26 Å and 4 F at 2.43 Å (of which 4 F are now 2.69 to 2.73 Å away). Stiff modes rule the phonons' mean energy, so the Huang–Rhys factor is a lower bound. The hole is taken from its band's edge, though by this method it first traps itself in this crystal, by 0.97 eV, which would lower the zero-phonon line by as much. In our tests of an earlier version of this method in GaN, emission peaks were 0.15 to 0.9 eV too low, or 4 to 26% of its gap.", "HSE06 often makes so wide a gap too narrow, by a few tenths of an eV or, in the widest, by over 2 eV, so levels may lie further from one edge or both than is given, and one just inside the true gap may be missed. The edges' error also passes into the formation energies of charged states, and of those with a shallow or localised carrier.", "The formation energies count from the elements at 0 K, and not from a real growth, since a compound that limits that is held out so that predictions can be checked on it. So they don't tell how readily the defect forms, and may be below zero."], "on HSE06": ["Our DFT code then relaxed the perfect cell and three of the defect's structures in HSE06, on the same lattice. The perfect cell's atoms moved by up to 0.01 Å, which gained 0.02 eV, and the defect's structures were given the same moves beforehand. The valence-band top and the gap of 6.64 eV are HSE06's by our DFT code for the crystal's own cell, whose atoms were relaxed likewise, but on a k-mesh and with its symmetry kept. That hardly changed the gap.", "At each structure's end our DFT code searched for a lower electronic state, with the net spin free. The atoms were held in that search, so it can miss a state that is lower only once they have moved. For the states that count it found none more than 0.03 eV lower.", "With r²SCAN, VASP also relaxed the states that are stable or nearly so in a larger supercell, of 132 atoms whose images lie 12.8 Å apart, and corrected them likewise. That changed their energies by +0.06 eV at +1, +0.01 eV at 0 and −0.01 eV at −1. HSE06 wasn't run in that cell, and its energies at those charges are given the same changes. Any other charge takes the change of the nearest one that was repeated.", "As the Fermi level rises through the gap, the defect's charge goes from +1 to −1. (+1/−1) lies 3.67 eV above the valence-band top and 2.97 eV below the conduction-band bottom. It takes more than one electron at once (negative U), and there the charge 0 lies 0.16 eV higher.", "Counting from the valence-band top, the study from r²SCAN's energies, in the same gap, has (+1/−1) at 3.66 eV.", "At a charge of +1, it has 4 O at 2.00 to 2.13 Å and 1 F at 2.15 Å, where Y had 4 O at 2.26 Å and 4 F at 2.43 Å (of which 3 F are now 2.74 Å away). At a charge of −1, it has 4 O at 2.21 to 2.36 Å and 1 F at 2.69 Å, where Y had 4 O at 2.26 Å and 4 F at 2.43 Å (of which 3 F are now 2.70 to 2.78 Å away).", "The defect's own relaxation in HSE06 gained 0.01 eV at +1, 0.01 eV at 0 and 0.01 eV at −1.", "The following capture's numbers are only for information, and aren't settled, since one of its two states isn't counted as stable. At a charge of −1 the defect can capture a hole from the valence-band top, which frees 3.51 eV. The atoms then move, by 2.3 amu^½ Å in mass-weighted distance, and give 1.51 eV to phonons, so the emission peaks at 2.00 eV. Of that relaxation, 0.46 eV is the correction for the cell's size, mostly for the ions' polarisation beyond it. The motion and its forces are only those within the cell. By the forces that set off that motion, the phonons' mean energy is 52 meV, and so the Huang–Rhys factor is 29. That makes the band 0.66 eV wide at half its height in the cold, and 0.76 eV at 300 K. The two states' parabolas cross 0.66 eV up, which is the classical barrier to capture without light. Any error in HSE06's gap passes into these energies. This capture is at the level (0/−1), 3.51 eV above the valence-band top and 3.13 eV below the conduction-band bottom. That isn't among the levels above, since the state at a charge of 0 misses being stable by 0.16 eV where it comes nearest. In that state, with one unpaired electron and 44% of the atoms' spin on one Sn, it has 4 O at 2.11 to 2.14 Å, where Y had 4 O at 2.26 Å and 4 F at 2.43 Å (of which 4 F are now 2.71 to 2.78 Å away).", "HSE06 often makes so wide a gap too narrow, by a few tenths of an eV or, in the widest, by over 2 eV, so levels may lie further from one edge or both than is given, and one just inside the true gap may be missed."], "on DD-RSH-CAM": ["Our DFT code then relaxed the perfect cell and three of the defect's structures in DD-RSH-CAM, on the same lattice. The perfect cell's atoms moved by up to 0.01 Å, which gained 0.02 eV, and the defect's structures were given the same moves beforehand. The valence-band top and the gap of 8.52 eV are DD-RSH-CAM's by our DFT code for the crystal's own cell, whose atoms were relaxed likewise, but on a k-mesh and with its symmetry kept. That hardly changed the gap. DD-RSH-CAM's share of exact exchange falls from 100% at short range to 31% at long range, which is the inverse of the crystal's electronic permittivity, and is half way between at 0.3 Å.", "At each structure's end our DFT code searched for a lower electronic state, with the net spin free. The atoms were held in that search, so it can miss a state that is lower only once they have moved. For the states that count it found none more than 0.03 eV lower.", "With r²SCAN, VASP also relaxed the states that are stable or nearly so in a larger supercell, of 132 atoms whose images lie 12.8 Å apart, and corrected them likewise. That changed their energies by +0.06 eV at +1, +0.01 eV at 0 and −0.01 eV at −1. DD-RSH-CAM wasn't run in that cell, and its energies at those charges are given the same changes. Any other charge takes the change of the nearest one that was repeated.", "As the Fermi level rises through the gap, the defect's charge goes from +1 to −1. (+1/−1) lies 4.98 eV above the valence-band top and 3.54 eV below the conduction-band bottom. It takes more than one electron at once (negative U), and there the charge 0 lies 0.15 eV higher.", "Counting from the valence-band top, the study from r²SCAN's energies, in HSE06's gap of 6.6 eV, has (+1/−1) at 3.66 eV. That puts (+1/−1) 2.98 eV below HSE06's conduction-band bottom.", "At a charge of +1, it has 4 O at 1.98 to 2.12 Å and 1 F at 2.09 Å, where Y had 4 O at 2.26 Å and 4 F at 2.43 Å (of which 3 F are now 2.81 Å away). At a charge of −1, it has 4 O at 2.13 to 2.35 Å, where Y had 4 O at 2.26 Å and 4 F at 2.43 Å (of which 4 F are now 2.76 to 2.91 Å away).", "The defect's own relaxation in DD-RSH-CAM gained 0.07 eV at +1, 0.08 eV at 0 and 0.05 eV at −1.", "The following capture's numbers are only for information, and aren't settled, since one of its two states isn't counted as stable. At a charge of −1 the defect can capture a hole from the valence-band top, which frees 4.83 eV. The atoms then move, by 2.5 amu^½ Å in mass-weighted distance, and give 1.64 eV to phonons, so the emission peaks at 3.19 eV. Of that relaxation, 0.47 eV is the correction for the cell's size, mostly for the ions' polarisation beyond it. The motion and its forces are only those within the cell. By the forces that set off that motion, the phonons' mean energy is 52 meV, and so the Huang–Rhys factor is 31. That makes the band 0.69 eV wide at half its height in the cold, and 0.79 eV at 300 K. The two states' parabolas cross 1.5 eV up, which is the classical barrier to capture without light. Any error in DD-RSH-CAM's gap passes into these energies. This capture is at the level (0/−1), 4.83 eV above the valence-band top and 3.70 eV below the conduction-band bottom. That isn't among the levels above, since the state at a charge of 0 misses being stable by 0.15 eV where it comes nearest. In that state, with one unpaired electron and 46% of the atoms' spin on one Sn, it has 4 O at 2.07 to 2.11 Å, where Y had 4 O at 2.26 Å and 4 F at 2.43 Å (of which 4 F are now 2.79 to 2.93 Å away), and lies 0.3 Å off the site.", "In our tests on oxides of Zn, Cd or main-group metals, DD-RSH-CAM's gap was usually wider than the measured one, in nine of them by 0.7 eV on average. So this gap may be too wide, and levels may lie nearer one edge or both than is given."]}, "run_times": ["HSE06 single point, with a search for lower states, in our DFT code, 2 runs (66 atoms): 250 to 251 s each on 8 vCPUs (AMD EPYC).", "HSE06 relaxation, with a search for lower states, in our DFT code, 4 runs (66 atoms): 174 to 717 s each on 8 vCPUs (AMD EPYC).", "HSE06 band edges of the host in our DFT code (6 atoms): 12 s on 16 vCPUs (AMD EPYC).", "HSE06 relaxation of the host's own cell in our DFT code (6 atoms): 43 s on 8 vCPUs (AMD EPYC).", "HSE06 band edges of the host in our DFT code (6 atoms): 22 s on 8 vCPUs (AMD EPYC).", "DD-RSH-CAM single point, with a search for lower states, in our DFT code, 2 runs (66 atoms): 388 to 415 s each on 8 vCPUs (AMD EPYC).", "DD-RSH-CAM relaxation, with a search for lower states, in our DFT code, 4 runs (66 atoms): 368 to 2,065 s each on 8 vCPUs (AMD EPYC, Intel Xeon).", "DD-RSH-CAM band edges of the host in our DFT code (6 atoms): 27 s on 16 vCPUs (AMD EPYC).", "DD-RSH-CAM relaxation of the host's own cell in our DFT code (6 atoms): 59 s on 8 vCPUs (AMD EPYC).", "DD-RSH-CAM band edges of the host in our DFT code (6 atoms): 104 s on 8 vCPUs (Intel Xeon).", "HSE06 single point of a reference in our DFT code, 2 runs (2 atoms): 22 to 32 s each on 8 vCPUs (AMD EPYC).", "r²SCAN single point, with a search for lower states, in our DFT code, 3 runs (66 atoms): 31 to 83 s each on 8 vCPUs (AMD EPYC, Intel Xeon).", "r²SCAN single point of a reference in our DFT code, 2 runs (2 atoms): 4 to 7 s each on 8 vCPUs (AMD EPYC).", "G₀W₀ of the host in our DFT code (6 atoms): 42 s on 16 vCPUs (AMD EPYC).", "G₀W₀ of a doped supercell in our DFT code, 2 runs (66 atoms): 151 to 516 s each on 16 vCPUs (Intel Xeon)."]}